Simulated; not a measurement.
{"material": "amorphous SiO₂/largely crystalline HfO₂ with an oxide layer of 50% La and 50% Na", "family": "dipole layers between amorphous silica and largely crystalline hafnia", "design": {"dopant": "Na", "codopant": "La", "share": 50}, "added_cations_1e14_per_cm2": {"La": 3.63, "Na": 3.63}, "method": "Learned potentials made this structure. NEP89 quenched the two films, and PET-MAD relaxed them, and then, with every mass set to 25 u, melted the middle of the stack at 5000 K, held it at 3200 K for 4.5 ps, cooled it to 1400 K in 9 ps and then to 100 K, and relaxed it. r²SCAN at 500 eV (PAW, Γ point, dipole correction) then relaxed it for up to 12 steps, towards 0.12 eV/Å. Atoms tagged 0 stayed where the potentials put them, and those tagged 2 moved as one body. The undoped stacks' and crystalline oxides' values were calculated beforehand in the DFT code, with the same PAW files. A threshold shift is the vacuum step of a blank, which is the same stack with a layer of HfO₂, less this stack's.", "check_against_measurements": "This method missed its check: for six elements, differences between mean shifts were 0.32 V off, where 0.25 was allowed and predicting no change gives 0.44. That supports a large change's direction, and not its size. The other quantities are unchecked. No measured shift was compared for Na.", "limits": "There is no silicon channel, gate metal or fixed charge, and the layer was put at the interface by hand. The potentials have no explicit long-range electrostatics. PET-MAD's energies favour large dipoles more than r²SCAN's do, so it probably exaggerates differences between layers. The slab's free faces can set its gap. The melt's height is fixed by an assumed volume for each oxide, which the added thickness mostly repeats.", "note": "This is one small glass. Its step scatters from glass to glass by 0.6 to 1.2 V, depending on the layer, so only the mean of many is a prediction. A state's shares are as the DFT code divides it among the atoms, and another division would give other shares.", "zero_of_the_shifts": "The blank only adds HfO₂ to HfO₂, which should shift nothing, yet its vacuum step lies 0.26 ± 0.05 V from that of the stack with no layer, for an unknown cause. So the zero of these shifts is unsure by about that much, and those from the blank were mostly more negative than the measured ones.", "threshold_shift_of_all_cells_V": {"mean": -1.167, "standard_error": 0.083, "cells": 125, "mean_from_the_stack_with_no_layer": -0.897}, "r2SCAN": {"vacuum_step_hafnia_less_silica_eV": 0.859, "slab_gap_eV": 3.246, "highest_filled_state_shares": {"O": 0.96, "Si": 0.0, "Hf": 0.04, "La": 0.0, "Na": 0.0}, "lowest_empty_state_shares": {"O": 0.67, "Si": 0.25, "Hf": 0.0, "La": 0.01, "Na": 0.07}, "threshold_shift_V": -2.282, "largest_force_left_eV_per_angstrom": 0.103, "dopants": {"La": {"effective_coordination_number": 5.56, "oxygen_bond_angstrom": 2.444, "share_of_its_oxygens_on_Si": 0.45, "share_of_its_oxygens_on_Hf": 0.65}, "Na": {"effective_coordination_number": 3.5, "oxygen_bond_angstrom": 2.389, "share_of_its_oxygens_on_Si": 0.94, "share_of_its_oxygens_on_Hf": 0.12}}, "Si_O_Si_bridges": 43, "oxygens_on_one_Si": 10, "O_O_bonds": 0}, "structure_from_the_learned_potentials": {"cell_angstrom": [10.5, 10.5, 29.0], "elements": "O O Si O O O O O O Si Si O Si Si Si O O O Si O O O Si O O O Si Si O O Si O O O Si O Si O O Si O O O O O Si O Si O Si Si O O Si Si Si O O O O O Si O O O O Si Si O O O O Hf Hf O Hf O O Hf O Hf O O Hf Hf O Hf O Hf O O O O O O Hf O O O O O Hf O Hf O O Hf Hf O O Hf O O O O O O O O O Hf O O O O Hf O O Hf Hf Hf O O Hf O Hf Hf O O O O O Hf O La O Na La O O La O O Na Na La Na O O O", "tags": "1000010001111101010001000001111010010001110111011001110010010001001010101112121211112221212222111111221111212121222121221211221211112222222211221111111111111111", "positions_angstrom": [[5.057, 4.365, 10.389], [2.27, 1.735, 8.656], [4.449, 5.534, 6.458], [8.019, 7.15, 5.466], [8.524, 3.012, 6.69], [0.342, 2.481, 11.051], [5.318, 6.712, 5.718], [0.569, 9.319, 8.906], [6.514, 10.289, 7.956], [3.031, 0.794, 9.803], [0.715, 7.343, 12.92], [6.064, 8.893, 10.199], [7.802, 1.858, 12.053], [2.894, 2.067, 14.423], [6.81, 8.898, 8.774], [7.864, 0.342, 11.353], [5.598, 1.404, 6.093], [8.38, 8.96, 9.386], [6.651, 0.181, 6.358], [6.735, 7.722, 7.664], [9.37, 0.597, 8.11], [5.558, 10.104, 12.379], [8.494, 4.187, 7.803], [1.124, 5.967, 8.581], [9.398, 8.479, 7.157], [2.342, 7.92, 7.435], [1.857, 1.486, 7.068], [9.808, 3.533, 10.432], [4.425, 1.157, 10.558], [2.875, 3.264, 11.536], [3.783, 4.636, 11.407], [7.057, 4.287, 8.503], [2.706, 5.61, 10.609], [2.818, 5.676, 6.364], [5.484, 4.293, 8.848], [8.61, 1.817, 13.435], [4.62, 2.615, 6.591], [8.17, 0.663, 5.921], [8.886, 5.684, 7.387], [6.862, 9.491, 11.574], [2.759, 1.106, 15.69], [8.236, 10.146, 14.959], [1.88, 10.378, 6.836], [7.606, 8.296, 12.28], [7.056, 1.811, 15.607], [1.176, 5.998, 10.237], [4.791, 5.529, 8.054], [1.716, 2.179, 11.849], [3.988, 1.445, 13.329], [1.972, 9.331, 8.07], [1.638, 6.504, 7.115], [2.157, 7.152, 13.61], [8.405, 3.108, 11.147], [8.51, 1.252, 15.009], [9.27, 1.555, 6.786], [6.573, 7.714, 6.044], [10.435, 5.012, 10.724], [0.367, 1.914, 6.509], [4.869, 4.063, 5.859], [6.22, 2.169, 12.191], [4.868, 2.918, 8.192], [9.285, 6.987, 6.504], [3.149, 9.836, 9.062], [4.344, 5.357, 12.693], [9.59, 3.572, 8.831], [6.321, 9.27, 5.571], [4.984, 1.122, 12.122], [9.541, 9.507, 8.413], [2.034, 0.73, 11.11], [3.066, 2.214, 6.271], [1.511, 1.985, 13.427], [0.346, 6.641, 6.113], [8.378, 4.567, 19.337], [9.998, 1.891, 17.983], [8.438, 6.025, 17.861], [3.023, 0.84, 21.997], [6.465, 0.172, 19.866], [8.272, 9.931, 21.518], [4.603, 9.834, 19.446], [6.521, 7.526, 23.531], [6.614, 3.226, 16.996], [6.397, 4.984, 16.201], [10.069, 5.839, 19.864], [4.714, 4.403, 19.338], [10.022, 6.087, 22.008], [3.018, 4.713, 23.482], [8.276, 3.422, 23.104], [2.967, 8.602, 19.768], [4.774, 8.674, 23.102], [7.576, 8.517, 18.184], [1.274, 7.203, 21.716], [4.771, 1.958, 21.711], [4.773, 7.205, 21.713], [3.02, 9.963, 23.465], [3.215, 7.441, 16.196], [8.339, 9.894, 19.402], [3.029, 3.262, 19.463], [10.05, 0.64, 19.843], [10.003, 8.602, 19.447], [9.984, 6.351, 13.256], [10.021, 7.525, 23.531], [3.022, 6.086, 22.008], [2.97, 0.661, 19.791], [1.286, 4.396, 19.346], [4.456, 0.32, 17.7], [3.044, 5.803, 19.887], [6.522, 6.09, 22.005], [2.97, 1.802, 17.875], [10.026, 2.273, 23.525], [1.446, 8.406, 17.851], [8.272, 8.677, 23.103], [10.04, 3.303, 19.569], [8.277, 4.682, 21.525], [1.276, 1.957, 21.706], [1.268, 9.929, 21.518], [1.322, 5.858, 17.921], [6.525, 9.969, 23.474], [4.581, 5.734, 17.806], [4.778, 9.93, 21.519], [10.027, 4.715, 23.482], [1.248, 9.77, 19.395], [3.022, 2.27, 23.531], [6.522, 5.918, 19.776], [1.193, 0.526, 17.812], [4.768, 4.679, 21.526], [4.772, 3.422, 23.106], [8.347, 0.604, 17.833], [6.523, 4.716, 23.476], [3.103, 7.176, 18.274], [6.498, 6.775, 17.704], [10.195, 7.121, 18.079], [6.484, 7.725, 15.864], [8.271, 7.206, 21.714], [10.024, 0.838, 21.998], [6.522, 2.276, 23.527], [1.273, 8.673, 23.103], [6.522, 0.84, 21.999], [3.025, 7.523, 23.534], [10.022, 9.967, 23.473], [8.274, 1.957, 21.711], [3.038, 3.61, 14.822], [8.571, 3.4, 17.573], [1.275, 3.422, 23.104], [1.273, 4.678, 21.523], [6.418, 9.968, 16.606], [10.128, 7.772, 16.157], [3.746, 7.54, 12.033], [8.536, 7.827, 14.543], [5.026, 8.207, 18.308], [4.611, 3.043, 17.473], [1.61, 8.993, 15.581], [6.555, 3.492, 19.09], [0.219, 8.835, 13.379], [10.418, 9.989, 11.519], [0.603, 3.686, 15.486], [4.173, 5.605, 15.161], [8.586, 6.414, 11.468], [1.252, 3.078, 17.646], [0.873, 7.327, 11.156], [9.806, 1.754, 15.809]]}, "structure_after_r2SCAN": {"cell_angstrom": [10.5, 10.5, 29.0], "elements": "O O Si O O O O O O Si Si O Si Si Si O O O Si O O O Si O O O Si Si O O Si O O O Si O Si O O Si O O O O O Si O Si O Si Si O O Si Si Si O O O O O Si O O O O Si Si O O O O Hf Hf O Hf O O Hf O Hf O O Hf Hf O Hf O Hf O O O O O O Hf O O O O O Hf O Hf O O Hf Hf O O Hf O O O O O O O O O Hf O O O O Hf O O Hf Hf Hf O O Hf O Hf Hf O O O O O Hf O La O Na La O O La O O Na Na La Na O O O", "tags": "1000010001111101010001000001111010010001110111011001110010010001001010101112121211112221212222111111221111212121222121221211221211112222222211221111111111111111", "positions_angstrom": [[5.033, 4.348, 10.367], [2.27, 1.735, 8.656], [4.449, 5.534, 6.458], [8.019, 7.15, 5.466], [8.524, 3.012, 6.69], [0.252, 2.427, 10.982], [5.318, 6.712, 5.718], [0.569, 9.319, 8.906], [6.514, 10.289, 7.956], [3.015, 0.788, 9.798], [0.65, 7.342, 12.837], [5.998, 8.909, 10.151], [7.648, 1.92, 11.946], [2.692, 2.087, 14.329], [6.81, 8.898, 8.774], [7.663, 0.438, 11.185], [5.598, 1.404, 6.093], [8.372, 8.934, 9.369], [6.651, 0.181, 6.358], [6.735, 7.722, 7.664], [9.37, 0.597, 8.11], [5.456, 10.162, 12.354], [8.494, 4.187, 7.803], [1.124, 5.967, 8.581], [9.398, 8.479, 7.157], [2.342, 7.92, 7.435], [1.857, 1.486, 7.068], [9.759, 3.549, 10.436], [4.403, 1.198, 10.518], [2.785, 3.31, 11.456], [3.747, 4.649, 11.354], [7.057, 4.287, 8.503], [2.723, 5.655, 10.544], [2.818, 5.676, 6.364], [5.484, 4.293, 8.848], [8.497, 1.726, 13.293], [4.62, 2.615, 6.591], [8.17, 0.663, 5.921], [8.886, 5.684, 7.387], [6.747, 9.57, 11.523], [2.518, 1.072, 15.535], [8.031, 10.005, 14.707], [1.88, 10.378, 6.836], [7.538, 8.399, 12.2], [6.81, 1.656, 15.365], [1.175, 5.996, 10.227], [4.791, 5.529, 8.054], [1.656, 2.194, 11.75], [3.846, 1.499, 13.268], [1.972, 9.331, 8.07], [1.638, 6.504, 7.115], [2.09, 6.995, 13.429], [8.322, 3.149, 11.087], [8.278, 1.104, 14.857], [9.27, 1.555, 6.786], [6.573, 7.714, 6.044], [10.464, 4.984, 10.713], [0.367, 1.914, 6.509], [4.869, 4.063, 5.859], [6.093, 2.263, 12.183], [4.868, 2.918, 8.192], [9.285, 6.987, 6.504], [3.149, 9.836, 9.062], [4.332, 5.376, 12.615], [9.59, 3.572, 8.831], [6.321, 9.27, 5.571], [4.886, 1.183, 12.107], [9.541, 9.507, 8.413], [2.021, 0.739, 11.08], [3.066, 2.214, 6.271], [1.344, 1.965, 13.304], [0.346, 6.641, 6.113], [8.123, 4.382, 19.105], [9.729, 1.708, 17.777], [8.18, 5.853, 17.63], [2.738, 0.664, 21.75], [6.182, -0.01, 19.588], [7.988, 9.755, 21.271], [4.325, 9.656, 19.215], [6.237, 7.35, 23.284], [6.362, 3.047, 16.791], [6.162, 4.808, 16.046], [9.811, 5.662, 19.62], [4.449, 4.226, 19.104], [9.738, 5.911, 21.761], [2.734, 4.537, 23.235], [7.991, 3.246, 22.857], [2.704, 8.437, 19.566], [4.489, 8.498, 22.855], [7.323, 8.351, 17.888], [0.989, 7.027, 21.469], [4.486, 1.782, 21.464], [4.488, 7.029, 21.466], [2.736, 9.787, 23.218], [2.98, 7.474, 16.05], [8.055, 9.723, 19.149], [2.764, 3.098, 19.26], [9.771, 0.465, 19.582], [9.7, 8.431, 19.23], [9.862, 6.391, 13.074], [9.736, 7.349, 23.284], [2.738, 5.91, 21.761], [2.684, 0.493, 19.544], [1.02, 4.226, 19.122], [4.136, 0.078, 17.431], [2.758, 5.625, 19.642], [6.237, 5.914, 21.758], [2.721, 1.641, 17.696], [9.742, 2.097, 23.278], [1.157, 8.183, 17.724], [7.988, 8.501, 22.856], [9.767, 3.126, 19.353], [7.993, 4.506, 21.278], [0.992, 1.781, 21.459], [0.983, 9.753, 21.271], [1.042, 5.648, 17.646], [6.24, 9.793, 23.227], [4.293, 5.569, 17.564], [4.493, 9.754, 21.272], [9.743, 4.539, 23.235], [0.96, 9.586, 19.188], [2.738, 2.094, 23.284], [6.237, 5.747, 19.516], [0.919, 0.276, 17.535], [4.483, 4.503, 21.278], [4.487, 3.246, 22.859], [8.063, 0.437, 17.576], [6.238, 4.54, 23.229], [2.853, 7.025, 18.083], [6.244, 6.588, 17.502], [9.928, 6.94, 17.879], [6.136, 7.515, 15.598], [7.986, 7.03, 21.467], [9.74, 0.662, 21.751], [6.238, 2.1, 23.28], [0.988, 8.497, 22.856], [6.238, 0.664, 21.752], [2.74, 7.347, 23.287], [9.737, 9.791, 23.226], [7.989, 1.781, 21.464], [2.797, 3.628, 14.702], [8.319, 3.226, 17.341], [0.991, 3.246, 22.857], [0.988, 4.502, 21.276], [6.112, 9.763, 16.373], [9.875, 7.676, 15.983], [3.651, 7.558, 11.913], [8.319, 7.637, 14.413], [4.797, 8.019, 18.142], [4.377, 2.826, 17.315], [1.355, 9.073, 15.585], [6.309, 3.324, 18.878], [0.217, 8.826, 13.348], [10.087, 10.653, 12.449], [0.408, 3.737, 15.457], [3.968, 5.68, 14.981], [8.867, 6.994, 11.084], [0.994, 2.861, 17.469], [0.806, 7.341, 11.059], [9.604, 1.58, 15.618]]}, "run_times": ["melt and quench of 2 cells with the learned potential PET-MAD, 64 runs (160 atoms): 2,275 to 6,032 s each on 4 vCPUs (AMD EPYC, Intel Xeon).", "r²SCAN relaxation, 125 runs (160 atoms): 146 to 963 s each on 16 vCPUs (AMD EPYC, Intel Xeon).", "HSE06 single point, 4 runs (160 atoms): 442 to 851 s each on 16 vCPUs (AMD EPYC, Intel Xeon)."]}